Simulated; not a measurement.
{"formula": "Ti2Rh9Zn", "space_group": "P4/mmm", "property": "Bader charges", "method": {"name": "r²SCAN, with Bader's analysis of the density", "program": "our DFT code", "known_error": "In our tests on over 100 crystals, our DFT code's and VASP's mean charges of an element differed by 0.01 e in the median, and by about 0.3 e at most, in perchlorates, where our DFT code's match a calculation with all the electrons."}, "notes": ["Sites are numbered by element in the order of the structure's list, and are given only where an element's atoms differ by 0.05 e or more.", "A Bader charge is not an oxidation state: in a salt it's usually smaller, and in an alloy it also counts how the atoms share the space.", "Our own script averages the atoms' charges, and gives any maximum of the density on a bond between two like atoms of a non-metal or metalloid to those atoms.", "Electrons between the atoms, as in an electride, count as an atom's unless the density has a maximum there."], "structure": {"cell": {"a": 3.807, "c": 11.478}, "sites": [["Ti", "2g", 0, 0, 0.3293], ["Rh", "1c", 0.5, 0.5, 0], ["Rh", "2e", 0, 0.5, 0.5], ["Rh", "2h", 0.5, 0.5, 0.3348], ["Rh", "4i", 0, 0.5, 0.1678], ["Zn", "1a", 0, 0, 0]], "relaxed_in": "r²SCAN", "starting_structure": "a calculated one from the Alexandria database"}, "values": {"mean_charges_e": {"Ti": 1.57, "Rh": -0.4, "Zn": 0.51}, "charges_of_unlike_sites_e": {"Rh1": -0.23, "Rh2": -0.49, "Rh3": -0.49, "Rh4": -0.37}, "mean_basin_volumes_Å3": {"Ti": 8.8, "Rh": 15.4, "Zn": 10.5}}, "ground_state": {"method": "r²SCAN", "program": "our DFT code", "energy_above_hull_meV_per_atom": 29, "magnetic_order": "none"}, "run_times": {"this_property": ["Our DFT code, r²SCAN single point with Bader charges (12 atoms, 486 k-points): 32 s on 4 vCPUs (AMD EPYC)."]}}